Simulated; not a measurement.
{"layers_of": "Al", "formula": "Al", "series": "Only the coverage changes.", "face": "Rh(111)", "about": "Part of a network of reactions for the thermal atomic layer deposition of Rh on itself. The slab was cut from the crystal at rev-vdW-DF2's lattice (a = 3.811 Å), and is 6.6 Å thick, with its lowest 50% of atoms held. In rev-vdW-DF2's tests of this slab with Cl, CO and an adatom, a finer k-mesh than the energies' moved an energy of adsorption by up to 0.01 eV (0.6%), a wider cell (where the site was the same) by 0.04 eV (2.1%), and more held layers by 0.06 eV (3.0%), where the percentages are of those energies' mean size. The clean slab has no moment in rev-vdW-DF2, but r²SCAN+rVV10 has a magnetic state that is 3 meV an atom lower, which isn't used.", "method": "Plane-wave PAW DFT in our DFT code. rev-vdW-DF2 made the structures and vibrations, from starts that learned potentials proposed, and r²SCAN+rVV10, optB88-vdW and RPBE are single points on those structures. optB88-vdW is close kin to rev-vdW-DF2, so their agreement shows little. RPBE has no dispersion, so it binds large fragments too weakly, to the slab and to each other. A star marks what is adsorbed. Energies are electronic, with no zero-point energy unless they say so. PET-MAD ran with D3 dispersion. The slab is Rh64, with its lowest 32 atoms held, in a cell of 1.01 nm² by 22.5 Å, with a dipole correction. Its k-mesh is 2×2 shifted for structures and 3×3 shifted for energies, which are extrapolated from a Gaussian smearing of 0.2 eV. Each energy had a search for lower electronic states. rev-vdW-DF2's also tested for a magnet, and the other methods have spin only where it found one. Each layer is the lowest that was found with every copy whole and touching the slab, and with no atom of the slab over about 1.8 Å from its site. It has to repeat with the cell, so an order that doesn't fit is missed. Copies may not come within bonding distance, of about 1.25 single bonds, except by metal, Si or B atoms, or as bare P. Nothing here tests a layer against breaking up, or against a compound of the film.", "known_errors": ["Against 9 binding energies of H, O and small molecules on Ru, Rh and Ir, derived from measurements, the mean absolute error was 0.33 eV (29% of the mean size) in rev-vdW-DF2, 0.49 (43%) in r²SCAN+rVV10, 0.33 (29%) in optB88-vdW and 0.29 (25%) in RPBE. In rev-vdW-DF2, all of them were too strong. RPBE's error is mostly that of NH₃ and two alkanes, which it binds too weakly or not at all. In rev-vdW-DF2, 7 differences between them of over 0.2 eV (0.61 on average) were 25% off, and 100% had the right sign. So rev-vdW-DF2 missed our pass mark (0.2 eV and 25%, with differences under 50% off and 85% right in sign). Trends between faces are barely tested. No measured case had a halogen, a precursor or a large ligand, or was on Mo or a compound.", "Against the 7 densest layers seen in vacuum on Ru and Rh, the mean absolute error was 0.10 of a layer (17% of the mean size) in rev-vdW-DF2, 0.14 (23%) in r²SCAN+rVV10, 0.10 (17%) in optB88-vdW and 0.08 (14%) in RPBE. Ours end where one more molecule binds by under 30 kT, partly at assumed temperatures, and Cl's and Br's were 56% and 31% too dense in rev-vdW-DF2, though slow sticking may limit the measured ones. Against 2 measured falls of binding with coverage on Ru, the mean absolute error was 0.18 eV (41% of the mean size) in rev-vdW-DF2, 0.15 (34%) in r²SCAN+rVV10, 0.18 (40%) in optB88-vdW and 0.07 (16%) in RPBE. So rev-vdW-DF2 met our pass mark (20% in the layers, and 0.2 eV and 50% in the falls). No measured case was of a large ligand, or on Mo or a compound.", "For 42 random fragments and faces, a search twice as long from another seed differed by 0.010 eV a copy on average over 216 counts (4% of their mean change with coverage), and 0.24 at worst, where no atom of the slab had moved by over 0.8 Å. Where one had, it was 0.037 eV a copy on average over 69 counts (11% of their mean change with coverage), and 0.23 at worst.", "In 54 random cases with no spin in the narrower cells, VASP's r²SCAN+rVV10 gave the changes in a copy's mean energy with coverage within 0.011 eV of this program's on average (2.4% of their mean size), and 0.05 eV at worst."], "search": "At each count the learned potential PET-MAD began 64 to 96 relaxations, of ordered and random arrangements and of changes to the lowest. Another learned potential also ranked the lowest, with short anneals. DFT relaxed up to 4 of each count, and a lower one may exist.", "reaction": "Al(solid) → Al*", "how_to_read": "A further copy's energy is the mean for those added since the row before. Structures have z from the clean slab's highest atom. Only the last listed copy vibrates, with everything else still, and it needn't be a typical one.", "clean_face_in_rev-vdW-DF2": {"sides_Å": [[10.78, 0.0], [-5.39, 9.34]], "repeats_of_its_smallest_cell": 16, "work_function_eV": 5.43, "highest_atoms_Å": "Rh -0.01 0.00 -2.17; Rh -1.35 2.34 -2.17; Rh -2.70 4.67 -2.17; Rh -4.05 7.00 -2.17; Rh 2.69 0.00 -2.17; Rh 1.34 2.34 -2.17; Rh -0.01 4.67 -2.17; Rh -1.35 7.01 -2.17; Rh 5.38 0.00 -2.17; Rh 4.04 2.34 -2.17; Rh 2.69 4.67 -2.17; Rh 1.34 7.01 -2.17; Rh 8.08 0.00 -2.17; Rh 6.73 2.34 -2.17; Rh 5.38 4.67 -2.17; Rh 4.04 7.01 -2.17; Rh -0.01 1.56 0.00; Rh -1.35 3.89 0.00; Rh -2.70 6.23 0.00; Rh -4.05 8.56 0.00; Rh 2.69 1.56 0.00; Rh 1.34 3.89 0.00; Rh -0.01 6.23 0.00; Rh -1.36 8.56 0.00; Rh 5.38 1.56 0.00; Rh 4.04 3.89 0.00; Rh 2.69 6.23 0.00; Rh 1.34 8.56 0.00; Rh 8.08 1.56 0.00; Rh 6.73 3.89 0.00; Rh 5.38 6.23 0.00; Rh 4.03 8.56 0.00"}, "layers": [{"copies": 1, "per_nm²": 1.0, "each_further_copy_eV": {"rev-vdW-DF2": -1.11, "r²SCAN+rVV10": -1.08, "optB88-vdW": -1.18, "RPBE": -0.75, "range": "0.43 eV, 42% of their mean size (0.10 eV without RPBE)", "signs": "agree"}, "in_rev-vdW-DF2": {"copies_by_their_bonds": {"Al to 3 Rh": 1}, "bonds_to_the_slab_Å": {"Al–Rh": "2.42"}, "mean_bader_charge_e": 1.19, "work_function_eV": 5.01, "largest_move_of_a_slab_atom_Å": 0.09, "the_last_copy's_wavenumbers_cm-1": "167 169 300", "structure_Å": "Al -2.70 4.67 1.82"}}, {"copies": 4, "per_nm²": 4.0, "each_further_copy_eV": {"rev-vdW-DF2": -1.2, "r²SCAN+rVV10": -1.25, "optB88-vdW": -1.24, "RPBE": -0.96, "range": "0.29 eV, 25% of their mean size (0.05 eV without RPBE)", "signs": "agree"}, "mean_of_all_copies_eV": {"rev-vdW-DF2": -1.18, "r²SCAN+rVV10": -1.21, "optB88-vdW": -1.23, "RPBE": -0.91}, "in_rev-vdW-DF2": {"copies_by_their_bonds": {"Al to 3 Rh": 4}, "bonds_to_the_slab_Å": {"Al–Rh": "2.41 to 2.51"}, "to_the_nearest_other_copy_Å": "2.79 to 2.82", "contacts_of_bonding_length_between_copies": {"Al–Al": 4}, "mean_bader_charge_e": 1.1, "work_function_eV": 4.54, "largest_move_of_a_slab_atom_Å": 0.1, "the_last_copy's_wavenumbers_cm-1": "168 217 292", "structure_Å": "Al 1.32 6.89 1.89; Al -1.34 2.43 1.93; Al 2.66 9.34 1.99; Al 10.86 -0.04 1.93"}}, {"copies": 6, "per_nm²": 6.0, "each_further_copy_eV": {"rev-vdW-DF2": -1.35, "r²SCAN+rVV10": -1.42, "optB88-vdW": -1.38, "RPBE": -1.15, "range": "0.27 eV, 20% of their mean size (0.07 eV without RPBE)", "signs": "agree"}, "mean_of_all_copies_eV": {"rev-vdW-DF2": -1.23, "r²SCAN+rVV10": -1.28, "optB88-vdW": -1.28, "RPBE": -0.99}, "in_rev-vdW-DF2": {"copies_by_their_bonds": {"Al to 3 Rh": 6}, "bonds_to_the_slab_Å": {"Al–Rh": "2.42 to 2.52"}, "to_the_nearest_other_copy_Å": "2.78 to 3.00", "contacts_of_bonding_length_between_copies": {"Al–Al": 8}, "mean_bader_charge_e": 1.07, "work_function_eV": 4.5, "largest_move_of_a_slab_atom_Å": 0.1, "the_last_copy's_wavenumbers_cm-1": "171 239 277", "structure_Å": "Al 9.34 2.28 1.99; Al 6.73 0.78 2.00; Al -0.03 4.72 2.00; Al 1.41 7.10 1.96; Al 4.16 2.34 1.96; Al 1.37 2.31 1.99"}}, {"copies": 8, "per_nm²": 7.9, "each_further_copy_eV": {"rev-vdW-DF2": -1.35, "r²SCAN+rVV10": -1.34, "optB88-vdW": -1.4, "RPBE": -1.03, "range": "0.37 eV, 29% of their mean size (0.06 eV without RPBE)", "signs": "agree"}, "mean_of_all_copies_eV": {"rev-vdW-DF2": -1.26, "r²SCAN+rVV10": -1.29, "optB88-vdW": -1.31, "RPBE": -1.0}, "in_rev-vdW-DF2": {"copies_by_their_bonds": {"Al to 3 Rh": 8}, "bonds_to_the_slab_Å": {"Al–Rh": "2.47 to 2.48"}, "to_the_nearest_other_copy_Å": "3.11", "contacts_of_bonding_length_between_copies": {"Al–Al": 12}, "mean_bader_charge_e": 1.07, "work_function_eV": 4.42, "largest_move_of_a_slab_atom_Å": 0.08, "the_last_copy's_wavenumbers_cm-1": "153 155 282", "structure_Å": "Al 6.73 7.00 1.99; Al 9.43 2.34 1.99; Al 6.73 0.78 2.01; Al -1.36 5.45 2.01; Al 1.34 7.01 1.99; Al 4.04 2.34 1.99; Al 1.34 0.78 2.01; Al 4.03 5.45 2.01"}}, {"copies": 10, "per_nm²": 9.9, "each_further_copy_eV": {"rev-vdW-DF2": -1.29, "r²SCAN+rVV10": -1.37, "optB88-vdW": -1.27, "RPBE": -1.13, "range": "0.24 eV, 19% of their mean size (0.10 eV without RPBE)", "signs": "agree"}, "mean_of_all_copies_eV": {"rev-vdW-DF2": -1.27, "r²SCAN+rVV10": -1.31, "optB88-vdW": -1.3, "RPBE": -1.03}, "in_rev-vdW-DF2": {"copies_by_their_bonds": {"Al to 3 Rh": 10}, "bonds_to_the_slab_Å": {"Al–Rh": "2.46 to 2.57"}, "to_the_nearest_other_copy_Å": "2.77 to 2.80", "contacts_of_bonding_length_between_copies": {"Al–Al": 15}, "mean_bader_charge_e": 1.01, "work_function_eV": 4.54, "largest_move_of_a_slab_atom_Å": 0.1, "the_last_copy's_wavenumbers_cm-1": "174 216 270", "structure_Å": "Al 2.62 7.88 2.04; Al -1.35 2.39 2.01; Al -5.34 7.88 2.04; Al 1.43 2.44 2.02; Al 6.65 5.35 2.04; Al 6.66 2.44 2.02; Al 5.45 -0.08 2.02; Al -1.36 5.40 2.03; Al 1.41 5.35 2.04; Al -2.76 9.25 2.02"}}, {"copies": 12, "per_nm²": 11.9, "each_further_copy_eV": {"rev-vdW-DF2": -1.12, "r²SCAN+rVV10": -1.24, "optB88-vdW": -1.05, "RPBE": -1.06, "range": "0.19 eV, 17% of their mean size (0.19 eV without RPBE)", "signs": "agree"}, "mean_of_all_copies_eV": {"rev-vdW-DF2": -1.24, "r²SCAN+rVV10": -1.3, "optB88-vdW": -1.26, "RPBE": -1.03}, "in_rev-vdW-DF2": {"copies_by_their_bonds": {"Al to 3 Rh": 12}, "bonds_to_the_slab_Å": {"Al–Rh": "2.47 to 2.66"}, "to_the_nearest_other_copy_Å": "2.80 to 2.81", "contacts_of_bonding_length_between_copies": {"Al–Al": 27}, "mean_bader_charge_e": 0.98, "work_function_eV": 4.6, "largest_move_of_a_slab_atom_Å": 0.17, "the_last_copy's_wavenumbers_cm-1": "167 226 262", "structure_Å": "Al 1.33 9.96 2.10; Al 3.75 0.62 2.07; Al 1.35 7.16 2.08; Al 2.82 4.60 2.08; Al 8.21 3.20 2.10; Al -6.48 9.96 2.07; Al -1.60 7.15 2.05; Al 5.25 3.19 2.10; Al -0.14 4.59 2.08; Al 6.73 5.77 2.07; Al 4.29 7.15 2.05; Al -4.05 11.38 2.05"}}, {"copies": 14, "per_nm²": 13.9, "each_further_copy_eV": {"rev-vdW-DF2": -0.5, "r²SCAN+rVV10": -0.83, "optB88-vdW": -0.43, "RPBE": -0.44, "range": "0.40 eV, 73% of their mean size (0.40 eV without RPBE)", "signs": "agree"}, "mean_of_all_copies_eV": {"rev-vdW-DF2": -1.14, "r²SCAN+rVV10": -1.23, "optB88-vdW": -1.14, "RPBE": -0.95}, "in_rev-vdW-DF2": {"copies_by_their_bonds": {"Al to 3 Rh": 14}, "bonds_to_the_slab_Å": {"Al–Rh": "2.45 to 2.60"}, "to_the_nearest_other_copy_Å": "2.61 to 2.84", "contacts_of_bonding_length_between_copies": {"Al–Al": 36}, "mean_bader_charge_e": 0.91, "work_function_eV": 4.54, "largest_move_of_a_slab_atom_Å": 0.12, "the_last_copy's_wavenumbers_cm-1": "226 230 300", "structure_Å": "Al -1.59 6.87 2.08; Al 6.73 5.45 2.03; Al 2.65 -0.04 2.11; Al 4.27 6.87 2.08; Al 0.03 -0.04 2.11; Al -0.07 4.66 2.11; Al 6.73 2.61 2.08; Al 8.10 0.02 2.12; Al 1.34 6.98 2.12; Al 4.06 2.40 2.11; Al 1.34 2.34 2.12; Al 2.75 4.66 2.11; Al 5.36 0.02 2.12; Al -1.38 2.40 2.11"}}, {"copies": 16, "per_nm²": 15.9, "each_further_copy_eV": {"rev-vdW-DF2": -0.23, "r²SCAN+rVV10": -0.53, "optB88-vdW": -0.14, "RPBE": -0.24, "range": "0.39 eV, 137% of their mean size (0.39 eV without RPBE)", "signs": "agree"}, "mean_of_all_copies_eV": {"rev-vdW-DF2": -1.02, "r²SCAN+rVV10": -1.14, "optB88-vdW": -1.02, "RPBE": -0.86}, "in_rev-vdW-DF2": {"copies_by_their_bonds": {"Al to 3 Rh": 16}, "bonds_to_the_slab_Å": {"Al–Rh": "2.57"}, "to_the_nearest_other_copy_Å": "2.69 to 2.70", "contacts_of_bonding_length_between_copies": {"Al–Al": 48}, "mean_bader_charge_e": 0.83, "work_function_eV": 4.51, "largest_move_of_a_slab_atom_Å": 0.09, "the_last_copy's_wavenumbers_cm-1": "204 273 274", "structure_Å": "Al 10.77 0.00 2.14; Al 1.34 2.34 2.14; Al -0.01 4.67 2.14; Al 5.38 0.00 2.14; Al 4.04 7.01 2.14; Al 2.69 0.00 2.14; Al 5.38 4.67 2.14; Al 1.34 7.01 2.14; Al 4.04 2.34 2.14; Al 6.73 7.01 2.14; Al 2.69 4.67 2.14; Al -1.35 7.01 2.14; Al 8.08 0.00 2.14; Al -2.70 4.67 2.14; Al -1.35 2.34 2.14; Al 6.73 2.34 2.14"}}], "denser_layers": "With 17 copies PET-MAD's relaxations left no such layer: a copy rose out of contact with the slab (32 starts). DFT didn't try that count. So the last row is where the search ended, and a real layer may saturate before or after it.", "unevenness": "In rev-vdW-DF2 these counts lie above patches of a thinner and a denser layer: 4 (0.37 eV a cell), 6 (0.21 eV a cell). Either the copies gather into islands, or the cell or the search missed a lower arrangement.", "whether_the_methods_agree_on_further_copies": {"margin_eV": 0.05, "on_each_member's_sign": {"agree": 8, "disagree": 0}, "on_each_pair's_order": {"agree": 21, "disagree": 3, "too_close_to_tell": 4}}, "run_times": ["a search for a fragment's layers with the learned potential PET-MAD (84 atoms): 578 s on 16 vCPUs (AMD EPYC).", "anneals by molecular dynamics, and relaxations with a learned potential, and not DFT, 8 runs (65 to 80 atoms): 73 to 134 s each on one shared H100.", "relaxations with a learned potential, and not DFT, 8 runs (65 to 80 atoms): 1 s each on one shared H100.", "rev-vdW-DF2 relaxation of a slab in our DFT code, 30 runs (64 to 80 atoms): 26 to 70 s each on 16 vCPUs (AMD EPYC).", "rev-vdW-DF2 single point on a slab in our DFT code, with a search for lower electronic states, 10 runs (64 to 80 atoms): 21 to 269 s each on 16 vCPUs (AMD EPYC).", "r²SCAN+rVV10 single point on a slab in our DFT code, with a search for lower electronic states, 9 runs (64 to 80 atoms): 102 to 134 s each on 16 vCPUs (AMD EPYC).", "optB88-vdW single point on a slab in our DFT code, with a search for lower electronic states, 9 runs (64 to 80 atoms): 35 to 53 s each on 16 vCPUs (AMD EPYC).", "RPBE single point on a slab in our DFT code, with a search for lower electronic states, 9 runs (64 to 80 atoms): 26 to 58 s each on 16 vCPUs (AMD EPYC, Intel Xeon).", "rev-vdW-DF2 force constants of an adsorbate by finite differences in our DFT code, 8 runs (65 to 80 atoms): 58 to 94 s each on 16 vCPUs (AMD EPYC)."]}